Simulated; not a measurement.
{"formula": "Ho2NiAs2", "space_group": "P6_3/mmc", "property": "relaxed structure and formation energy", "method": {"name": "r²SCAN", "program": "our DFT code", "known_error": "On compounds of trivalent lanthanides with 4f in the core in our tests, it missed measured volumes by 1.5% and five formation enthalpies by 0.1 eV per atom on average. Its competing phases and elements may have used any of our builds. Put on one zero, their energies agreed within 0.13 meV per atom in nine of ten, but about one magnetic run in fifty ended in another state."}, "notes": ["A learned potential took the relaxation's first steps, and DFT finished it. No distortion of lower symmetry was looked for, except any that an order of spins or orbitals brings, so the crystal may be unstable against one.", "The hull is built from a list of measured and predicted phases of these elements, in the same method. Most of those were relaxed by a learned potential and then loosely by DFT, which in a few left the potential's cell as it was.", "The states at the Fermi level are averaged over about 0.1 eV.", "A label such as As1 counts that element's sites, in the structure's order.", "Our list of phases has no other structure of this formula, so none was compared.", "Ho is calculated as trivalent, with its 4f electrons held in the core, so their moment and levels are left out. Its PAW file is pslibrary's, regenerated with an added f projector that was set by agreement with VASP.", "Holding 4f in the core leaves false steps in formation energy from one lanthanide to the next. The energy above the hull mostly cancels these steps. A frozen 4f shell overstates the lanthanides' contraction."], "structure": {"cell": {"a": 4.06, "c": 14.126}, "sites": [["Ho", "4f", "1/3", "2/3", 0.6175], ["Ni", "2b", 0, 0, 0.25], ["As", "2a", 0, 0, 0], ["As", "2c", "1/3", "2/3", 0.25]], "relaxed_in": "r²SCAN", "before_relaxation": {"source": "a calculated one from the Materials Project", "space_group": "P6_3/mmc", "cell": {"a": 4.065, "c": 14.135}, "sites": [["Ho", "4f", "1/3", "2/3", 0.6176], ["Ni", "2b", 0, 0, 0.25], ["As", "2a", 0, 0, 0], ["As", "2c", "1/3", "2/3", 0.25]]}}, "values": {"formation_energy_eV_per_atom": -1.422, "energy_above_hull_meV_per_atom": 27, "band_gap_eV": 0.0, "states_at_fermi_level_per_eV_per_atom": 0.22, "unenhanced_sommerfeld_coefficient_mJ_per_K2_per_mol_of_atoms": 0.52, "density_g_per_cm3": 8.87, "volume_Å3_per_atom": 20.17, "magnetic_order_without_4f_moments": "none", "dimensions_of_bonding": 3, "is_polar": false, "nearest_neighbours_Å": {"Ni–As": 2.34, "Ho–As": 2.87}, "neighbours": {"Ho": "6 As (3 at 2.87 and 3 at 3.00 Å) and 3 Ni at 3.00 Å [HoAs₆ octahedron, angles 85 to 92°]", "Ni": "3 As at 2.34 Å and 6 Ho at 3.00 Å [NiAs₃ trigonal plane]", "As1": "6 Ho at 2.87 Å", "As2": "3 Ni at 2.34 Å and 6 Ho at 3.00 Å"}, "shortest_distances_of_other_pairs_Å": {"Ho–Ho": 3.74}, "lowest_mixture_of_other_formulas": [{"formula": "HoAs", "space_group": "Fm-3m", "share_of_atoms": 0.8, "formation_energy_eV_per_atom": -1.811, "structure_is_from": "the Materials Project"}, {"formula": "Ni", "share_of_atoms": 0.2}], "energy_above_that_mixture_meV_per_atom": 27}, "notes_on_the_results": {"notes": ["Through its 6 As, Ho shares a face with 1 Ho, edges with 9 Ho and 3 Ni, and corners with 9 Ho (Ho–As–Ho 134 to 180°) and 3 Ni. Through its 3 As, Ni shares edges with 6 Ho, and corners with 6 Ho and 6 Ni (Ni–As–Ni 120°).", "The formation energy is relative to hcp Ho (taken without spin, though weak 5d moments would lower that metal by about 20 meV per atom in r²SCAN with 4f frozen), ferromagnetic fcc Ni and black As (not its usual form).", "The relaxed crystal is itself among the listed phases, one from the Materials Project, and the Materials Project or the COD lists a sample in its space group.", "No lower state came from starting with parallel spins.", "Its electrons could fill whole bands, but these overlap the next by at least 1.03 eV."]}, "run_times": {"relaxation_and_ground_state": ["The learned potential PET-OMat, first guess at the structure, which DFT may not use (10 atoms): 9 s on 4 vCPUs (Intel Xeon).", "Our DFT code, r²SCAN single point, 5 runs (10 atoms): from 9 s (243 k-points, light settings) to 20 s (576 k-points) on 4 vCPUs (AMD EPYC), summing to 71 s.", "Our DFT code, r²SCAN relaxation (10 atoms, 243 k-points, 4 steps): 20 s on 4 vCPUs (AMD EPYC).", "Our DFT code, r²SCAN single point with band energies (10 atoms, 300 k-points, bands at 108 k-points): 12 s on 16 vCPUs (AMD EPYC).", "Together these used 9.9 vCPU-minutes."]}}